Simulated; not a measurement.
{"formula": "CaPtSn2", "space_group": "P2_1/m", "property": "plasma frequency and Fermi velocity", "method": {"name": "r²SCAN", "program": "The DFT code and BoltzTraP2 26.3.1", "known_error": "In our tests on 28 metals, its plasma frequencies missed the measured ones by 13% in the median and were mostly too high, most of all in the magnets Fe and FeSn, at 1.7 and 2.6 times the measured."}, "notes": ["BoltzTraP2 interpolated the bands from 763 irreducible k-points. The sums over the Fermi surface are at 300 K, without spin–orbit coupling. The plasma frequency is Drude's, unscreened. All electrons are taken to have one mean free path λ, which isn't calculated. Correlations that make electrons heavier are left out."], "caution": "The crystal's structure or ground state is in some doubt; see the notes after the results.", "structure": {"cell": {"a": 4.514, "b": 4.476, "c": 9.904, "beta": 99.06}, "sites": [["Ca", "2e", 0.1579, 0.25, 0.2296], ["Pt", "2e", 0.3068, 0.25, 0.6539], ["Sn", "2e", 0.3747, 0.25, 0.9211], ["Sn", "2e", 0.7521, 0.25, 0.5003]], "relaxed_in": "r²SCAN", "starting_structure": "a calculated one from the Alexandria database"}, "values": {"plasma_frequency_eV": 4.49, "rms_fermi_velocity_1e5_m_per_s": 7.04, "resistivity_times_mean_free_path_1e-16_ohm_m2": 18.0, "lowest_plasma_frequency_eV": 3.48, "highest_plasma_frequency_eV": 5.04, "resistivity_times_mean_free_path_along_best_axis_1e-16_ohm_m2": 14.4, "resistivity_times_mean_free_path_along_worst_axis_1e-16_ohm_m2": 28.2}, "ground_state": {"method": "r²SCAN", "program": "dft", "energy_above_hull_meV_per_atom": 43, "magnetic_order": "none"}, "notes_on_the_results": {"notes": ["The plasma frequency is 5.04 eV along b, 4.81 normal to the bc plane and 3.48 along c, with a root mean square of 4.49. On their own k-mesh, these sums have 0.38 states per eV and atom at the Fermi level.", "The resistivity times λ is 14.4 × 10⁻¹⁶ Ω m² along b, 16.2 at 4° from the normal to the bc plane and 28.2 at 4° from c, with a harmonic mean of 18.0.", "The remaining notes are on the crystal's structure and ground state.", "Another structure of this formula, one built by analogy with a form of CaPdSn₂, in space group Cmcm, lies 36 meV per atom below the crystal."]}, "run_times": {"this_property": ["r²SCAN single point with band energies, 5 runs (8 atoms, 252 k-points): from 9 s (bands at 320 k-points) to 28 s (bands at 763 k-points) on 16 vCPUs, summing to 1.7 min.", "BoltzTraP2, band interpolation and Boltzmann transport, 3 runs (8 atoms): from 5 s (5 bands, 115 irreducible k-points) to 7 s (5 bands, 763 irreducible k-points) on 4 vCPUs (AMD EPYC), summing to 18 s.", "Together these used 29 vCPU-minutes."]}}